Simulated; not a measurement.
{"formula": "Ca5Pt3", "space_group": "P6_3/mcm", "property": "electric field gradients and quadrupole couplings", "method": {"name": "r²SCAN", "program": "dft", "known_error": "These runs use's own PAW data, which differ from the ground state's."}, "notes": ["The gradients are for atoms at rest. Vzz is the tensor's principal value of largest size. A coupling is the size of eQVzz/h, for the isotope's tabulated quadrupole moment Q (Stone, IAEA, INDC(NDS)-0833, 2021). A site's number counts its element's sites in the structure's order.", "Spin–orbit coupling is left out, which can move the gradients at and beside Pt. In our tests it moved some heavy elements' by next to nothing, and Bi's in Bi₂Se₃ by over half.", "We haven't compared a gradient at Pt with measurement, so the known error doesn't cover it."], "caution": "Some of these results are doubtful; see the notes after them.", "structure": {"cell": {"a": 8.473, "c": 6.415}, "sites": [["Ca", "4d", "1/3", "2/3", 0], ["Ca", "6g", 0.263, 0, 0.25], ["Pt", "6g", 0.6101, 0, 0.25]], "relaxed_in": "r²SCAN", "starting_structure": "a calculated one from the Alexandria database"}, "values": {"sites": {"Ca1": {"Vzz_1e21_V_per_m2": 2.13, "asymmetry": 0.0, "isotope": "43Ca", "quadrupole_coupling_size_MHz": 2.1, "highest_NQR_line_MHz": 0.45}, "Ca2": {"Vzz_1e21_V_per_m2": -1.14, "asymmetry": 0.45, "isotope": "43Ca", "quadrupole_coupling_size_MHz": 1.13, "highest_NQR_line_MHz": 0.237}, "Pt": {"Vzz_1e21_V_per_m2": -16.3, "asymmetry": 0.15, "Vzz_axis": "along c"}}}, "ground_state": {"method": "r²SCAN", "program": "dft", "energy_above_hull_meV_per_atom": 21, "magnetic_order": "none"}, "notes_on_the_results": {"notes": ["By Löwdin's projections in the DFT code, Pt's d orbitals hold 9.24 electrons, and dxy + dx²−y² − (dxz + dyz)/2 − dz² is −0.03, with z along the axis of Vzz. These counts move charge from anions to cations, so they compare only between sites with like neighbours, and to about 0.03 electron. A positive imbalance makes Vzz more positive, but uneven p orbitals, which aren't counted, often outweigh it.", "The gradient at Pt is what is left of large parts that cancel.", "At Ca1 and Ca2, a coarser mesh of k-points may change the gradient by up to a quarter, or by 0.04 × 10²¹ V/m² where it is small.", "The remaining notes are on the crystal's structure and ground state.", "Another structure of this formula, one built by analogy with a form of Ca₅Zn₃, in space group I4/mcm, lies 14 meV per atom below the crystal."]}, "run_times": {"this_property": ["r²SCAN single point with electric field gradients (16 atoms, 640 k-points): 2.5 min on 4 vCPUs (Intel Xeon).", "r²SCAN single point with electric field gradients on a coarser k-mesh as a check (16 atoms, 288 k-points): 46 s on 4 vCPUs (Intel Xeon).", "r²SCAN single point (16 atoms, 288 k-points): 62 s on 4 vCPUs (Intel Xeon).", "Together these used 17 vCPU-minutes."]}}